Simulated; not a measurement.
{"material": "amorphous Si₉₀Mg₁₀ oxide", "family": "silicate glasses and oxynitrides", "design": {"base": "Si", "second": "Mg", "second_percent": 10, "third": null, "third_percent": 0, "fourth": null, "fourth_percent": 0, "nitrogen": 0}, "nominal_atomic_percent": {"Mg": 3.45, "O": 65.52, "Si": 31.03}, "method": "The learned potential PET-MAD-S 1.6 cooled 6 melts of about 100 atoms (starting temperature 4200 to 4500 K) at 92 to 99 K/ps, with its pressure corrected to DFT's, to 45% of their starting temperature, and then to 300 K in a few ps. r²SCAN+rVV10 then relaxed each glass's atoms and volume at 0 K. Springs kept the hot anions from pairing. So fast a quench leaves more disorder than a real glass has, and the composition may really crystallise or unmix. VASP then calculated the cells in r²SCAN+rVV10 at one k-point, without spin. A cell counts as relaxed if no force is over 0.15 eV/Å. A learned potential proposes how the ions follow a strain or a field, and directions in which it slides are pinned. That can leave one cell's modulus a fifth too high. The moduli are Voigt's averages, an upper bound. Neighbours are counted within 1.32 times the cation's usual distance to its three nearest anions, and their means are over the cations. The mean bond length averages each kind of bond's median. The formation energy is from the elements' crystals and molecules, whose runs had their own cutoff and k-meshes, with no correction. The electrons' responses are plain r²SCAN's. The spectrum is of independent electrons on a finer mesh, with the empty bands raised by HSE06's shift. Tauc's line is fitted where α is 30,000 to 200,000 per cm, and no gap is given where it ends well below the cells' lowest transitions. The index is at 633 nm, from ε∞ in a finite field, with that spectrum's dispersion.", "check_against_measurements": {"summary": "Against measurements on dense films and bulk glasses of oxides and oxynitrides, this method's mean error, and its root-mean-square error in a change, were: density 1% low and 5% (45 cases); Young's modulus 18% low and 21% (29 cases); index 1% high and 3% (34 cases); dielectric constant κ 3% low and 37% (76 cases); Tauc gap 13% low and 23% (31 cases, and 1 with no value). Over amorphous materials of all sorts, they were 1% high and 2% for 50 bond lengths, and 1% high and 13% for 53 coordination numbers. No formation energy or thermal conductivity was compared.", "properties": {"density": {"bar": "met", "least_change_taken_as_resolved": "12%"}, "Young's modulus": {"bar": "missed, with an error in a change of 21% (23% among films), against a bar of 11% and 64% for predicting no change", "least_change_taken_as_resolved": "26%"}, "refractive index": {"bar": "missed, with an error in a change of 4.1% among films, against a bar of 3.5% and 19% for predicting no change", "least_change_taken_as_resolved": "7%"}, "dielectric constant κ": {"bar": "missed, with an error in a change of 37% (45% among films), against a bar of 15% and 90% for predicting no change", "least_change_taken_as_resolved": "57%"}, "Tauc gap": {"bar": "missed, with an error in a change of 23%, against a bar of 9% and 39% for predicting no change", "least_change_taken_as_resolved": "26%"}, "mean bond length": {"bar": "missed, with an error in a change of 2.7% among films, against a bar of 2% and 22% for predicting no change", "least_change_taken_as_resolved": "4%"}, "mean coordination number": {"bar": "missed, with an error in a change of 13% (15% among films), against a bar of 10% and 69% for predicting no change", "least_change_taken_as_resolved": "17%"}}}, "density_g_per_cm3": {"mean": 2.353, "standard_error": 0.023, "cells": 6}, "youngs_modulus_gpa": {"mean": 75.69, "standard_error": 2.702, "cells": 6}, "refractive_index": {"mean": 1.493, "standard_error": 0.006, "cells": 4}, "static_dielectric_constant": {"mean": 4.457, "standard_error": 0.084, "cells": 4}, "tauc_gap_ev": {"mean": 7.214, "standard_error": 0.121, "cells": 4}, "mean_coordination": {"mean": 4.024, "standard_error": 0.016, "cells": 6}, "mean_bond_length_angstrom": {"mean": 1.661, "standard_error": 0.003, "cells": 6}, "formation_energy_ev_per_atom": {"mean": -2.964, "standard_error": 0.007, "cells": 6}, "reuss_lower_bound_on_youngs_modulus_gpa": 67.199, "neighbours": {"Mg": {"O": {"number": 4.19, "median_distance_angstrom": 2.005}}, "O": {"Mg": {"number": 0.224, "median_distance_angstrom": 2.005}, "Si": {"number": 1.896, "median_distance_angstrom": 1.62}}, "Si": {"O": {"number": 4.005, "median_distance_angstrom": 1.62}}}, "spectrum": {"note": "Near and below the gap it includes the defect states that so fast a quench leaves.", "photon_energy_ev": [6.2, 6.7, 7.2, 7.7, 8.2, 8.7, 9.2, 9.7, 10.2], "epsilon_2": [0.009, 0.02, 0.064, 0.081, 0.148, 0.277, 0.46, 0.704, 0.965]}, "notes_on_the_results": {"remarks": ["HSE06's highest filled and lowest empty levels at Γ, which may be a defect's, lie 6.11, 5.67, 5.87, 5.68 eV apart in the cells. It puts the six levels on each side of the gap 1.12 eV further apart, on average, than r²SCAN does.", "Tauc's line is fitted to the cells' mean r²SCAN spectrum of independent electrons, raised by that much, where α is 30,000 to 200,000 cm⁻¹. α first reaches 10,000 cm⁻¹ at 7.05 eV and 100,000 cm⁻¹ at 9.00 eV.", "The cells' own indices are 1.508, 1.492, 1.493, 1.477, and those cells' mean density is 2.341 g/cm³."]}, "run_times": ["melt and quench on the learned potential PET-MAD-S 1.6, 4 runs (99 to 101 atoms): 3,915 to 6,703 s each on 4 vCPUs (AMD EPYC, Intel Xeon).", "r²SCAN+rVV10 relaxation in VASP, 6 runs (99 to 101 atoms): 216 to 407 s each on 16 vCPUs (AMD EPYC, Intel Xeon).", "r²SCAN response to a field in VASP, 4 runs (99 to 101 atoms): 1,406 to 1,574 s each on 16 vCPUs (AMD EPYC).", "r²SCAN+rVV10 force constants in VASP, 4 runs (99 to 101 atoms): 446 to 697 s each on 16 vCPUs (AMD EPYC, Intel Xeon).", "r²SCAN+rVV10 elastic constants in VASP, 6 runs (99 to 101 atoms): 618 to 1,498 s each on 16 vCPUs (AMD EPYC, Intel Xeon).", "HSE06 levels in VASP, 4 runs (99 to 101 atoms): 126 to 330 s each on 16 vCPUs (AMD EPYC, Intel Xeon).", "r²SCAN optical spectrum in VASP, 4 runs (99 to 101 atoms): 366 to 690 s each on 16 vCPUs (AMD EPYC).", "melt and quench on the learned potential PET-MAD-S 1.6 (with VASP's single points, to correct its pressure), 2 runs (99 to 101 atoms): 9,168 to 9,471 s each on 4 vCPUs (AMD EPYC).", "r²SCAN response to a field in VASP (again, by damped steps, as the Born charges had missed their sum rule), 2 runs (99 to 101 atoms): 947 to 2,259 s each on 16 vCPUs (AMD EPYC, Intel Xeon)."]}